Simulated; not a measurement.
{"formula": "Er2S3", "space_group": "P2_1/m", "property": "an insulator's quasiparticle gap, as photoemission measures it", "method": {"name": "G₀W₀, starting from the crystal as relaxed in r²SCAN", "program": "dft", "settings": {"start": "r²SCAN"}, "as_run": ["G₀W₀ from r²SCAN, by the DFT code, on the structure that r²SCAN relaxed in the DFT code, with the screening's full dependence on frequency and without spin–orbit coupling or phonons."], "by_quantity": ["band gap, least direct gap: G₀W₀ from r²SCAN"], "in_general": "One step of many-body perturbation theory corrects a starting functional's band edges for screened exchange and correlation. Excitons, phonons and spin–orbit coupling, which usually lower absorption edges, are left out. Started from r²SCAN it averaged 0.1 eV above 24 simple solids' measured gaps, and started from HSE06 0.3, scattering by 0.2. From r²SCAN, shallow filled d levels left gaps too narrow, by 1.4 eV in CuCl and 0.5 in ZnO, probably partly because our basis is incomplete. The DFT code calculates the quasiparticle levels. Our own scripts extrapolate them in plane waves and k-points, interpolate the corrections onto the crystal's denser bands, and for heavy atoms may estimate spin–orbit coupling from its effect in r²SCAN.", "caveats": ["Our PAW files hold the 4f electrons of Er in the core, as those of a trivalent ion, so its 4f moments and levels are left out unless a method treats that shell by name."]}, "notes": ["G₀W₀ from r²SCAN, by the DFT code, on the structure that r²SCAN relaxed in the DFT code, with the screening's full dependence on frequency and without spin–orbit coupling or phonons.", "The 4f electrons of Er are held in the core, so this is the gap between the other bands, and any 4f level inside it is missed. There is no harder PAW file with that core, so every run has the usual one for Er."], "structure": {"cell": {"a": 10.077, "b": 3.975, "c": 17.489, "beta": 98.64}, "sites": [["Er", "2e", 0.0131, 0.25, 0.1006], ["Er", "2e", 0.3112, 0.25, 0.4797], ["Er", "2e", 0.3124, 0.25, 0.7793], ["Er", "2e", 0.3758, 0.25, 0.0701], ["Er", "2e", 0.6699, 0.25, 0.7183], ["Er", "2e", 0.9515, 0.25, 0.3852], ["S", "2e", 0.1328, 0.25, 0.969], ["S", "2e", 0.1815, 0.25, 0.3187], ["S", "2e", 0.2309, 0.25, 0.6273], ["S", "2e", 0.4477, 0.25, 0.9247], ["S", "2e", 0.4928, 0.25, 0.2322], ["S", "2e", 0.5485, 0.25, 0.5759], ["S", "2e", 0.7898, 0.25, 0.8681], ["S", "2e", 0.8624, 0.25, 0.2174], ["S", "2e", 0.8844, 0.25, 0.5323]], "relaxed_in": "r²SCAN", "starting_structure": "a measured one from the Crystallography Open Database"}, "values": {"band_gap_by_G₀W₀_from_r²SCAN_in_eV": 2.91, "least_direct_gap_by_G₀W₀_from_r²SCAN_in_eV": 2.91, "excess_of_the_least_direct_gap_over_the_band_gap_by_G₀W₀_from_r²SCAN_in_eV": 0}, "notes_on_the_results": {"notes": ["Band gap by G₀W₀: 2.91 eV, direct, at Γ.", "In r²SCAN, G₀W₀'s two edge states lie 1.81 eV apart. With bare exact exchange in place of r²SCAN's exchange and correlation they would lie 8.5 eV apart, so screening takes back 5.6 eV. The quasiparticles' weights Z are 0.78 at the top and 0.81 at the bottom.", "Convergence: 10 k-points, with the screening and the empty bands cut off at 100 eV, give an unconverged 2.71 eV. Extrapolating the mesh, from 4 and 10 points, changes that by 0.00 eV. Extrapolating the basis, by runs with harder PAW files and cutoffs of up to 260 eV on a coarser mesh, and by a remainder that is fitted to higher cutoffs in small cells, changes it by +0.20 eV. The numerical error is about ±0.06 eV, mostly from the basis."], "on_the_method": {"caveats": ["The numerical error is about ±0.06 eV, mostly from the basis."], "uncertainty_of_the_calculation": {"band gap": "0.06 eV"}}}, "run_times": {"this_calculation": ["G₀W₀@r²SCAN quasiparticle energies with their ground state, 2 runs (30 atoms): 39 s (4 k-points, 1,693 bands, 100 eV screening cutoff) and 94 s (2 k-points, 3,453 bands, 165 eV screening cutoff) on 16 vCPUs (Intel Xeon).", "G₀W₀@r²SCAN quasiparticle energies with their ground state, 2 runs (30 atoms): 59 s (10 k-points, 1,693 bands, 100 eV screening cutoff) and 5.3 min (2 k-points, 6,713 bands, 260 eV screening cutoff) on 60 vCPUs (AMD EPYC).", "G₀W₀@r²SCAN quasiparticle energies with their ground state, 2 runs (30 atoms, 2 k-points): 53 s (1,693 bands, 100 eV screening cutoff) and 81 s (1,812 bands, 105 eV screening cutoff) on 4 vCPUs (AMD EPYC).", "r²SCAN single point with band energies (30 atoms, 16 k-points, bands at 5 k-points): 7 s on 16 vCPUs (AMD EPYC).", "Together these used 7.1 vCPU-hours."]}}